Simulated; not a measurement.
{"formula": "C12H6N2S3", "space_group": "P-1", "property": "orbital make-up of the electronic states", "method": {"name": "r²SCAN+rVV10, with Löwdin's projections of the states", "program": "our DFT code", "known_error": "In our tests on 61 crystals, our DFT code and VASP agreed within 0.05 eV on a centre and 1 point on a share nine times in ten, but another choice of orbitals often changes a share by 10 to 60% of itself, and typically moves a centre by 0.1 eV, or by 0.3 for an early metal's d and 0.7 for a metal's p."}, "notes": ["Our DFT code projects the states on free atoms' orbitals, made orthogonal by Löwdin's method, and our own script averages over energy, so counts and shares are approximate.", "A shell's centre is the mean energy of the middle 80% of its filled states, over all its element's atoms, and its marks are the means around their 10% and 90% points. Its count includes its share of the bonds, so a formally empty shell has one too.", "Energies are from the valence-band top, and states are counted down to −12 eV. A shell may have gaps between its marks, so its centre is a mean and needn't be a level. Weight in a distant band can pull a mark far out, and the centre too.", "The shares of the highest filled and the lowest empty state are means over any states that are degenerate with them. Those within 0.3 eV can differ, since a flatter band nearby can outweigh that state.", "The rest of the states lies in shells that aren't named, such as most elements' outer s, or in no orbital, as between the atoms."], "caution": "Some of these results are doubtful; see the notes after them.", "structure": {"cell": {"a": 6.693, "b": 9.259, "c": 9.449, "alpha": 102.51, "beta": 97.79, "gamma": 101.04}, "sites": [["C", "2i", 0.0339, 0.1166, 0.2765], ["C", "2i", 0.0448, 0.2389, 0.4], ["C", "2i", 0.1023, 0.7942, 0.5169], ["C", "2i", 0.1202, 0.0079, 0.7324], ["C", "2i", 0.2126, 0.3165, 0.136], ["C", "2i", 0.2366, 0.4403, 0.2631], ["C", "2i", 0.2538, 0.485, 0.9921], ["C", "2i", 0.2596, 0.5143, 0.8524], ["C", "2i", 0.2874, 0.6082, 0.1189], ["C", "2i", 0.298, 0.6616, 0.8395], ["C", "2i", 0.3267, 0.7582, 0.1029], ["C", "2i", 0.331, 0.7837, 0.9652], ["H", "2i", 0.1368, 0.7223, 0.421], ["H", "2i", 0.1623, 0.1153, 0.815], ["H", "2i", 0.2341, 0.4182, 0.7575], ["H", "2i", 0.3036, 0.6848, 0.7323], ["H", "2i", 0.3502, 0.851, 0.2003], ["H", "2i", 0.3572, 0.8986, 0.9515], ["N", "2i", 0.2178, 0.3393, 0.0047], ["N", "2i", 0.2759, 0.5815, 0.2538], ["S", "2i", 0.1993, 0.1281, 0.149], ["S", "2i", 0.2289, 0.4119, 0.4413], ["S", "2i", 0.2483, 0.9753, 0.588]], "relaxed_in": "r²SCAN+rVV10", "starting_structure": "a measured one from the Crystallography Open Database"}, "values": {"filled_shells": {"C 2p": {"electrons_per_atom": 2.7, "centre_eV": -5.33, "lower_mark_eV": -10.0, "upper_mark_eV": -1.2}, "H 1s": {"electrons_per_atom": 0.7, "centre_eV": -6.37, "lower_mark_eV": -10.0, "upper_mark_eV": -3.9}, "N 2p": {"electrons_per_atom": 3.5, "centre_eV": -4.35, "lower_mark_eV": -9.9, "upper_mark_eV": -1.1}, "S 3p": {"electrons_per_atom": 3.8, "centre_eV": -3.5, "lower_mark_eV": -7.4, "upper_mark_eV": -0.4}}, "shares_within_0.3_eV_of_the_valence_band_top_percent": {"S 3p": 52, "C 2p": 42, "N 2p": 4, "the rest": 3}, "shares_within_0.3_eV_of_the_conduction_band_bottom_percent": {"C 2p": 53, "N 2p": 36, "S 3p": 7, "the rest": 5}, "shares_of_the_highest_filled_state_percent": {"S 3p": 61, "C 2p": 32, "N 2p": 4, "the rest": 3}, "shares_of_the_lowest_empty_state_percent": {"C 2p": 54, "N 2p": 35, "S 3p": 6, "the rest": 5}}, "ground_state": {"method": "r²SCAN+rVV10", "program": "our DFT code", "energy_above_hull_meV_per_atom": 272, "magnetic_order": "none"}, "notes_on_the_results": {"notes": ["What a shell has below the lowest energy that is counted, as in the 2s bands of N, O and F, is left out, so its count can be short. That limit may run through a band here, so the marks and centres of C 2p and H 1s may depend on it.", "The remaining notes are on the crystal's structure and ground state.", "In our tests on crystals of molecules, so narrow a gap in r²SCAN+rVV10 was typically 25 to 40% narrower than HSE06's, which may itself be too narrow."]}, "run_times": {"this_property": ["Our DFT code, r²SCAN+rVV10 single point with density of states (46 atoms, 36 k-points, 378-point k-mesh for the density of states): 2.0 min on 16 vCPUs (AMD EPYC)."]}}